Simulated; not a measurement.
{"formula": "ZnMoTeO6", "space_group": "P2_12_12", "property": "point defect", "of": {"defect": "Al on Zn's site"}, "method": {"name": "DD-RSH-CAM supercell at one k-point, with the atoms held where r²SCAN+rVV10 left them after a search in PBEsol, and corrected for its size", "program": "VASP 6.6.1, with our DFT code for the band gap and the permittivities, and pydefect 0.10.1 for the correction", "known_error": "Seventeen donors' levels were 0.19 eV from measured ones on average, but the six deeper than 0.1 eV were 0.4 off and the worst 1.7."}, "notes": ["Charges from +1 to −1 were calculated, in a supercell of 72 atoms whose images lie 10.3 Å apart. There, at one mean-value k-point, away from Γ, VASP relaxed ten defect structures with PBEsol, and then, with r²SCAN+rVV10, the best at each charge that the defect held. A relaxation stops, often at its first step in the second functional, once it is predicted to gain under 4 meV more in the first or 8 meV in the second, and that gain is counted. One that runs out of steps may have up to 50 meV left. The size correction (after Kumagai and Oba) uses a static permittivity of 7 to 23 by axis.", "Only the nearest neighbours are listed, so longer bonds may be left out.", "The remaining notes are on the crystal's structure and ground state.", "In a wide-gap oxide of Ti, V, Nb, Ta, Mo or W, the gap in r²SCAN+rVV10 is typically 0 to 15% below the measured edge of absorption, by our tests."], "caution": "Some of these results are doubtful; see the notes after them.", "structure": {"cell": {"a": 5.019, "b": 5.241, "c": 8.812}, "sites": [["Zn", "2a", 0, 0, 0.0237], ["Mo", "2b", 0, 0.5, 0.6892], ["Te", "2b", 0, 0.5, 0.2478], ["O", "4c", 0.1523, 0.2845, 0.5721], ["O", "4c", 0.2238, 0.6745, 0.1072], ["O", "4c", 0.2367, 0.1772, 0.2068]], "relaxed_in": "r²SCAN+rVV10", "starting_structure": "a measured one from the Crystallography Open Database"}, "values": {"host_band_gap_eV": 5.02, "stable_charges": [1, 0], "further_charges_may_be_stable": true, "transition_levels": [{"charges": "+1/0", "above_valence_band_eV": 4.0, "below_conduction_band_eV": 1.02}]}, "ground_state": {"method": "r²SCAN+rVV10", "program": "our DFT code", "energy_above_hull_meV_per_atom": 13, "magnetic_order": "none"}, "notes_on_the_results": {"notes": ["VASP then ran DD-RSH-CAM on three of the defect's structures and on the perfect cell, with the atoms held. Those are the states that were stable in r²SCAN or might become so, and the hybrid hasn't tested any other charge. The valence-band top is the perfect cell's highest level, moved by r²SCAN's step from its k-point to the true top, and the gap of 5.0 eV is DD-RSH-CAM's by our DFT code. These values leave out spin–orbit coupling, which narrows the ground state's gap by 0.03 eV. DD-RSH-CAM's share of exact exchange falls from 100% at short range to 22% at long range, which is the inverse of the crystal's electronic permittivity, and is half way between at 0.3 Å. Where a band edge is made of d levels whose shell isn't full, DD-RSH-CAM's gap can be far too wide: by 1 to 3 eV in the monoxides from MnO to NiO (Liu et al., 2020, J. Phys.: Condens. Matter 32, 015502). In our tests it is 0.7 eV too wide in TiO₂, whose shell is empty, and in LiCoO₂, whose cobalt has no moment, it is 6.5 eV where HSE06 gives 4.2.", "As the Fermi level rises through the gap, the defect's charge goes from +1 to 0. (+1/0) lies 4.00 eV above the valence-band top and 1.02 eV below the conduction-band bottom. No negative state was found to be stable in the gap (but no starting structure put a second electron into the first one's distortion).", "Counting from the valence-band top, the study from r²SCAN+rVV10's energies, in HSE06's gap of 4.1 eV, has (+1/0) at 3.20 eV. That puts (+1/0) 0.93 eV below HSE06's conduction-band bottom. That study's energy at a charge of 0 isn't plain r²SCAN's, whose self-interaction tends to spread a carrier. The trapped electron's energy is taken from its orbital, as calculated in the same structure without that carrier.", "At a charge of +1, it has 6 O at 1.90 to 2.00 Å, where Zn had 6 O at 2.02 to 2.21 Å. At a charge of 0, with one unpaired electron and 88% of the atoms' spin on one Mo, it has 6 O at 1.91 to 2.00 Å, where Zn had 6 O at 2.02 to 2.21 Å.", "At a charge of 0, DD-RSH-CAM leaves a force of 0.8 eV/Å, net of any in the perfect cell, on an atom, so that state might gain up to some tenths of an eV by relaxing. With self-interaction taken out, the study in r²SCAN traps an electron 0.93 eV from the conduction-band bottom, at a charge of 0. Methods can differ by half an eV or more on such a carrier, even on one structure.", "At a charge of −1 the extra electrons spread widely from each of the search's usual starting structures that settled in PBEsol, whose conduction band lies too low. So four distorted starting structures were relaxed again at a k-point where that band lies 0.15 eV higher. None gave a settled structure with those electrons localised in the gap. A DX centre isn't ruled out."]}, "run_times": {"this_property": ["Our DFT code, r²SCAN DFPT permittivity and Born charges with their ground state (18 atoms, 48 k-points, further k-points of its own for the field's response): 14 s on 16 vCPUs (AMD EPYC).", "Our DFT code, RPA@r²SCAN dielectric matrix at one q-point with its ground state (18 atoms, 4 k-points, 967 empty bands, 150 eV screening cutoff): 39 s on 16 vCPUs (AMD EPYC).", "Our DFT code, DD-RSH-CAM single point (18 atoms, 24 k-points): 46 s on 16 vCPUs (AMD EPYC).", "Our DFT code, DD-RSH-CAM's screened stand-in single point with band energies (18 atoms, 24 k-points, bands at 7 k-points): 95 s on 16 vCPUs (AMD EPYC).", "Our DFT code, r²SCAN single point, 2 runs (18 atoms): 11 s (48 k-points) and 30 s (150 k-points) on 4 vCPUs (Intel Xeon 6975P-C).", "Our DFT code, r²SCAN single point with band energies (18 atoms, 48 k-points, bands at 71 k-points): 10 s on 16 vCPUs (AMD EPYC).", "Our DFT code, r²SCAN single point with band energies, 3 runs (18 atoms): from 12 s (48 k-points, bands at 17 k-points) to 40 s (48 k-points, bands at 46 k-points) on 4 vCPUs (Intel Xeon), summing to 71 s.", "Our DFT code, HSE06 single point with band energies (18 atoms, 24 k-points, bands at 7 k-points): 1.7 min on 16 vCPUs (AMD EPYC).", "Our DFT code, r²SCAN DFPT Γ-point phonons, permittivity and Born charges with their ground state (18 atoms, 48 k-points, further k-points of its own for the field's response): 4.5 min on 4 vCPUs (Intel Xeon Platinum 8488C).", "pydefect, finite-size charge corrections, 17 runs: 2 to 3 s each on 4 vCPUs, summing to 35 s.", "Its runs, timed or not, include those on the perfect crystal, and the semilocal search for the defect's structures."]}}